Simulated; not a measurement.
{"formula": "GdPdSn", "space_group": "Pnma", "property": "relaxed structure and formation energy", "method": {"name": "r²SCAN", "program": "dft", "known_error": "On alloys and other crystals with few anions or none in our tests, it missed measured formation enthalpies by 0.05 eV per atom and volumes by 1.5% on average. Its competing phases and elements may have used one too. Put on one zero, their energies agreed within 0.13 meV per atom in nine of ten, but about one magnetic run in fifty ended in another state."}, "notes": ["A learned potential took the relaxation's first steps, and DFT finished it. No distortion of lower symmetry was looked for, except any that an order of spins or orbitals brings, so the crystal may be unstable against one.", "The values with spin–orbit coupling rest on a further run, with no atom moved and the spins started along c. All the others leave it out.", "The hull is built from a list of measured and predicted phases of these elements, in the same method. Most of those were relaxed by a learned potential and then loosely by DFT, which in a few left the potential's cell as it was.", "In our tests the cohesive energies of 22 transition metals missed by 0.4 eV per atom on average, and a compound carries its elements' errors in proportion.", "The states at the Fermi level are averaged over about 0.1 eV.", "r²SCAN puts grey tin, the reference for Sn, about 0.1 eV per atom too far below white tin, the metal (against the real difference in Mehl et al., arXiv:2010.07168). So a metal's formation energy can be about 0.1 eV too high for each Sn atom, as our fit to measured intermetallics also finds, with a wide scatter. That changes its energy above the hull only where elemental Sn is a competing phase.", "r²SCAN can choose the wrong magnetic order in a metal."], "structure": {"cell": {"a": 7.31, "b": 4.646, "c": 7.942}, "sites": [["Gd", "4c", -0.0109, 0.25, 0.2048], ["Pd", "4c", 0.2022, 0.25, 0.5838], ["Sn", "4c", 0.308, 0.25, 0.912]], "relaxed_in": "r²SCAN", "before_relaxation": {"source": "a measured one from the Crystallography Open Database", "space_group": "Pnma", "cell": {"a": 7.254, "b": 4.608, "c": 7.925}, "sites": [["Gd", "4c", 0, 0.25, 0.2], ["Pd", "4c", 0.199, 0.25, 0.59], ["Sn", "4c", 0.301, 0.25, 0.91]]}}, "values": {"formation_energy_eV_per_atom": -0.939, "energy_above_hull_meV_per_atom": 0, "cohesive_energy_eV_per_atom": 4.73, "band_gap_eV": 0.0, "states_at_fermi_level_per_eV_per_atom": 0.5, "unenhanced_sommerfeld_coefficient_mJ_per_K2_per_mol_of_atoms": 1.19, "density_g_per_cm3": 9.42, "volume_Å3_per_atom": 22.48, "magnetic_order": "antiferromagnetic", "kind_of_order_is_decided_in_this_method": true, "net_moment_μB_per_formula_unit": 0.0, "formation_energy_with_spin_orbit_eV_per_atom": -0.938, "band_gap_with_spin_orbit_eV": 0.0, "states_at_fermi_level_with_spin_orbit_per_eV_per_atom": 0.5, "dimensions_of_bonding": 3, "is_polar": false, "nearest_neighbours_Å": {"Pd–Sn": 2.7, "Gd–Pd": 3.11}, "neighbours": {"Gd": "6 Pd at 3.11 to 3.39 Å, 6 Sn at 3.21 to 3.32 Å and 2 Gd at 3.72 Å", "Pd": "4 Sn (2 at 2.70, 1 at 2.72 and 1 at 2.88 Å) and 6 Gd at 3.11 to 3.39 Å", "Sn": "4 Pd (2 at 2.70, 1 at 2.72 and 1 at 2.88 Å) and 6 Gd at 3.21 to 3.32 Å"}, "shortest_distances_of_other_pairs_Å": {"Sn–Sn": 3.9, "Pd–Pd": 3.99}, "lowest_mixture_of_other_formulas": [{"formula": "GdPd2Sn", "space_group": "P6_3/mmc", "share_of_atoms": 0.533, "formation_energy_eV_per_atom": -0.867, "structure_is_by_analogy": true}, {"formula": "Gd3PdSn3", "space_group": "C2/m", "share_of_atoms": 0.467, "formation_energy_eV_per_atom": -0.865, "structure_is_by_analogy": true}], "energy_above_that_mixture_meV_per_atom": -73}, "measured": ["Measured at an unlisted temperature: a = 7.254 Å, b = 4.608 Å and c = 7.925 Å (Rossi et al., Journal of the Less-Common Metals 107, 99, 1985; COD 1522798). The relaxed volume is 1.8% larger. In the measured cell, the relaxed fractional coordinates put every atom within 0.09 Å of its measured place.", "The measured magnetic order is antiferromagnetic, down to 4.2 K, by magnetic susceptibility (Adroja and Malik, Physical Review B, 1992).", "The measured Néel temperature is 14.5 K, by magnetic susceptibility (Adroja and Malik, Physical Review B, 1992).", "A real order can be non-collinear, or repeat over a longer distance than any of the few arrangements that are calculated.", "Measured: volume 22.08 Å³/atom (diffraction)."], "notes_on_the_results": {"notes": ["The formation energy is relative to ferromagnetic hcp Gd, fcc Pd (ferromagnetic in r²SCAN, unlike the real metal; the moments lower it by about 10 meV per atom) and grey Sn.", "Learned potentials relaxed some other structures of this formula and put them higher, and DFT didn't calculate them, so one may still be lower. The nearest are in space groups P-62m and C2/m, and are estimated to lie about 10 and 95 meV per atom higher.", "The relaxed crystal is itself among the listed phases, one from the Materials Project, and the Materials Project or the COD lists a sample in its space group."]}, "run_times": {"relaxation_and_ground_state": ["r²SCAN single point (12 atoms, 54 k-points, spin-polarised): 25 s on 4 vCPUs (AMD EPYC).", "r²SCAN single point, 18 runs (spin-polarised): from 10 s (12 atoms, 168 k-points, light settings) to 76 s (24 atoms, 105 k-points, light settings) on 16 vCPUs (AMD EPYC), summing to 8.4 min.", "r²SCAN relaxation (12 atoms, 144 k-points, spin-polarised, 6 steps): 30 s on 16 vCPUs (AMD EPYC).", "r²SCAN single point with band energies (24 atoms, 160 k-points, bands at 162 k-points, spin-polarised): 3.5 min on 16 vCPUs (AMD EPYC).", "r²SCAN single point with density of states (24 atoms, 32 k-points, 256-point k-mesh for the density of states, spin-polarised): 62 s on 16 vCPUs (AMD EPYC).", "r²SCAN+SOC single point with density of states (24 atoms, 32 k-points, 256-point k-mesh for the density of states): 35 min on 16 vCPUs (AMD EPYC).", "Together these used 13 vCPU-hours."]}}